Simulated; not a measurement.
{"formula": "Fe2(NH3)10OCl4·8NH3", "space_group": "P-1", "property": "effective masses", "method": {"name": "r²SCAN+U+rVV10 without spin–orbit coupling or phonons, as the bare bands' conductivity masses, averaged over each edge's carriers at 300 K", "program": "The DFT code and BoltzTraP2 26.3.1"}, "notes": ["A carrier's mass is the harmonic mean over directions.", "The distance to the next band is the least at one k-point, among the states within 0.1 eV of the edge.", "The moments are held in their order, which a real crystal may have lost at 300 K. Another order, even of nearly the same energy, can halve or double a heavy mass.", "Values are capped at 50 mₑ. A heavier mass is only rough, and the interpolation's noise can make it far too light.", "These masses can depend strongly on the U, and with the same U two codes differed by a quarter in one of our tests. Real carriers in such a crystal may hop as small polarons, which are left out.", "Coordinates of k are in the reciprocal axes of the conventional cell.", "The remaining notes are on the crystal's structure and ground state.", "In our tests on oxides, the gap in r²SCAN with a U missed measured ones by 0.5 eV on average, and was about as often too wide as too narrow.", "r²SCAN+U+rVV10 can choose the wrong magnetic order, or give one to a crystal that really has none."], "caution": "Some of these results are doubtful; see the notes after them.", "values": {"electron_mass_mₑ": "over 50", "electron_masses_by_direction_mₑ": {"at 8° from [011]": "over 50", "at 2° from [01−1]": "over 50", "at 2° from the normal to the bc plane": "over 50"}, "electron_density_of_states_mass_mₑ": 22, "effective_density_of_conduction_states_at_300_K_per_cm3": 2.6e+21, "conduction_bottom_at": "zone-boundary point k = (0.5, −0.5, 0)", "distance_to_the_next_conduction_band_of_its_spin_eV": 0.13, "hole_mass_mₑ": "over 50", "hole_masses_by_direction_mₑ": {"at 2° from [110]": 35, "at 4° from [1−10]": "over 50", "at 3° from the normal to the ab plane": "over 50"}, "hole_density_of_states_mass_mₑ": 16, "effective_density_of_valence_states_at_300_K_per_cm3": 1.6e+21, "valence_top_at": "zone-boundary point k = (0, 0, 0.5)", "distance_to_the_next_valence_band_of_its_spin_eV": 0.22}, "structure": {"cell": {"a": 8.402, "b": 9.197, "c": 10.496, "alpha": 112.99, "beta": 105.94, "gamma": 93.1}, "sites": [["Fe", "2i", 0.1252, 0.1292, 0.9574], ["O", "1a", 0, 0, 0], ["N", "2i", 0.0171, 0.3374, 0.6353], ["N", "2i", 0.085, 0.8192, 0.1814], ["N", "2i", 0.1353, 0.3433, 0.1463], ["N", "2i", 0.1406, 0.9265, 0.7705], ["N", "2i", 0.2843, 0.2777, 0.8971], ["N", "2i", 0.3156, 0.6097, 0.5608], ["N", "2i", 0.3507, 0.9727, 0.5948], ["N", "2i", 0.3609, 0.0979, 0.0906], ["N", "2i", 0.4362, 0.5893, 0.2352], ["H", "2i", 0.0222, 0.38, 0.1332], ["H", "2i", 0.0212, 0.879, 0.6992], ["H", "2i", 0.0559, 0.7625, 0.242], ["H", "2i", 0.0869, 0.6407, 0.4281], ["H", "2i", 0.081, 0.2778, 0.5672], ["H", "2i", 0.0933, 0.446, 0.7025], ["H", "2i", 0.161, 0.9274, 0.2529], ["H", "2i", 0.154, 0.7546, 0.1208], ["H", "2i", 0.1545, 0.3104, 0.231], ["H", "2i", 0.179, 0.8412, 0.8054], ["H", "2i", 0.2172, 0.9449, 0.7145], ["H", "2i", 0.2306, 0.4391, 0.1792], ["H", "2i", 0.2541, 0.3872, 0.9096], ["H", "2i", 0.2749, 0.2177, 0.79], ["H", "2i", 0.2935, 0.8588, 0.521], ["H", "2i", 0.3028, 0.4878, 0.5125], ["H", "2i", 0.3121, 0.6373, 0.6637], ["H", "2i", 0.3295, 0.0441, 0.5404], ["H", "2i", 0.3543, 0.1352, 0.1942], ["H", "2i", 0.364, 0.978, 0.0543], ["H", "2i", 0.4092, 0.2988, 0.9546], ["H", "2i", 0.4181, 0.6599, 0.1802], ["H", "2i", 0.4345, 0.6543, 0.5715], ["H", "2i", 0.4708, 0.1569, 0.0965], ["H", "2i", 0.4899, 0.6627, 0.3433], ["H", "2i", 0.4759, 0.9692, 0.6202], ["H", "2i", 0.4746, 0.4742, 0.7952], ["Cl", "2i", 0.2803, 0.2005, 0.4049], ["Cl", "2i", 0.3012, 0.6799, 0.9281]], "relaxed_in": "r²SCAN+U+rVV10 (U = 2.5 eV on Fe)", "starting_structure": "a calculated one from the Materials Project"}, "ground_state": {"method": "r²SCAN+U+rVV10", "program": "dft", "energy_above_hull_meV_per_atom": 0, "magnetic_order": "antiferromagnetic"}, "notes_on_the_results": {"notes": ["The conduction band comes within 0.02 eV of its bottom at the zone-boundary point k = (0, 0, 0.5) too.", "Electrons, whose edge lies at the zone-boundary point k = (0.5, −0.5, 0): 2300 mₑ at 8° from [011], 12000 at 2° from [01−1] and 65000 at 2° from the normal to the bc plane, with a harmonic mean of 5600. Their band comes within 0.02 eV of that edge at the zone-boundary point k = (0, 0, 0.5), where the gap counts as direct. Their density-of-states mass, with all bands and valleys, is 22.1 mₑ. At the edge's own wavevector, the next band of its spin lies 0.15 eV higher. Among the states within 0.1 eV of the edge, that vertical distance falls to about 0.13 eV.", "Holes, whose edge lies at the zone-boundary point k = (0, 0, 0.5): 35.3 mₑ at 2° from [110], 180 at 4° from [1−10] and 800 at 3° from the normal to the ab plane, with a harmonic mean of 85. Their density-of-states mass, with all bands and valleys, is 15.7 mₑ. At the edge's own wavevector, the next band of its spin lies 0.27 eV lower. Among the states within 0.1 eV of the edge, that vertical distance falls to about 0.22 eV.", "The remaining notes are on the crystal's structure and ground state.", "The lowest calculated mixture of competing phases rests on the fitted energy of Fe, with which that metal's compounds are usually off by 0.1 eV for each of its atoms, and seldom by over 0.3. Alloys and other metal-rich compounds of Fe are left out in r²SCAN+U+rVV10, and one of them might lower the mixture."], "on_the_method": {"known_error": "We have no test on magnets or on crystals of molecules or on bands as narrow as its electrons' and holes', whose masses depend strongly on the functional and the U, and whose real carriers often hop as small polarons."}}, "run_times": {"this_property": ["r²SCAN+U+rVV10 single point with band energies, 5 runs (79 atoms, 64 k-points, spin-polarised): from 92 s (bands at 1 k-point) to 8.6 min (bands at 320 k-points) on 16 vCPUs, summing to 22 min.", "BoltzTraP2, band interpolation and Boltzmann transport (79 atoms, 12 bands, 50 irreducible k-points): 3 s on 4 vCPUs (AMD EPYC).", "Together these used 5.9 vCPU-hours."]}}